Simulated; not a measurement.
{"material": "amorphous SiO₂/largely crystalline HfO₂ with an oxide layer of 75% Ta and 25% Lu", "family": "dipole layers between amorphous silica and largely crystalline hafnia", "design": {"dopant": "Lu", "codopant": "Ta", "share": 75}, "added_cations_1e14_per_cm2": {"Lu": 1.81, "Ta": 5.44}, "method": "Learned potentials made this structure. NEP89 quenched the two films, and PET-MAD relaxed them, and then, with every mass set to 25 u, melted the middle of the stack at 5000 K, held it at 3200 K for 4.5 ps, cooled it to 1400 K in 9 ps and then to 100 K, and relaxed it. r²SCAN at 500 eV (PAW, Γ point, dipole correction) then relaxed it for up to 12 steps, towards 0.12 eV/Å. Atoms tagged 0 stayed where the potentials put them, and those tagged 2 moved as one body. The undoped stacks' and crystalline oxides' values were calculated beforehand in the DFT code, with the same PAW files. A threshold shift is the vacuum step of a blank, which is the same stack with a layer of HfO₂, less this stack's.", "check_against_measurements": "This method missed its check: for six elements, differences between mean shifts were 0.32 V off, where 0.25 was allowed and predicting no change gives 0.44. That supports a large change's direction, and not its size. The other quantities are unchecked. No measured shift was compared for Lu.", "limits": "There is no silicon channel, gate metal or fixed charge, and the layer was put at the interface by hand. The potentials have no explicit long-range electrostatics. PET-MAD's energies favour large dipoles more than r²SCAN's do, so it probably exaggerates differences between layers. The slab's free faces can set its gap. The melt's height is fixed by an assumed volume for each oxide, which the added thickness mostly repeats.", "note": "This is one small glass. Its step scatters from glass to glass by 0.6 to 1.2 V, depending on the layer, so only the mean of many is a prediction. A state's shares are as the DFT code divides it among the atoms, and another division would give other shares.", "zero_of_the_shifts": "The blank only adds HfO₂ to HfO₂, which should shift nothing, yet its vacuum step lies 0.26 ± 0.05 V from that of the stack with no layer, for an unknown cause. So the zero of these shifts is unsure by about that much, and those from the blank were mostly more negative than the measured ones.", "threshold_shift_of_all_cells_V": {"mean": 0.035, "standard_error": 0.078, "cells": 127, "mean_from_the_stack_with_no_layer": 0.296}, "r2SCAN": {"vacuum_step_hafnia_less_silica_eV": -0.962, "slab_gap_eV": 4.143, "highest_filled_state_shares": {"O": 0.95, "Si": 0.0, "Hf": 0.05, "Ta": 0.0, "Lu": 0.0}, "lowest_empty_state_shares": {"O": 0.37, "Si": 0.01, "Hf": 0.16, "Ta": 0.44, "Lu": 0.02}, "threshold_shift_V": -0.456, "largest_force_left_eV_per_angstrom": 0.083, "dopants": {"Lu": {"effective_coordination_number": 4.7, "oxygen_bond_angstrom": 2.138, "share_of_its_oxygens_on_Si": 0.33, "share_of_its_oxygens_on_Hf": 0.67}, "Ta": {"effective_coordination_number": 5.24, "oxygen_bond_angstrom": 1.945, "share_of_its_oxygens_on_Si": 0.21, "share_of_its_oxygens_on_Hf": 0.72}}, "Si_O_Si_bridges": 41, "oxygens_on_one_Si": 14, "O_O_bonds": 0}, "structure_from_the_learned_potentials": {"cell_angstrom": [10.5, 10.5, 30.0], "elements": "O O O O O O Si O O O O O Si Si O O Si O O Si O O Si Si O O O Si O Si Si O O O O O Si O O O Si O O Si Si Si O Si Si Si Si Si O O Si Si O O O O O Si O O Si O O O O O O O Hf O Hf Hf O Hf Hf Hf O Hf O O O O O O O Hf Hf O Hf Hf O O O O Hf O O O Hf O O O O Hf O O O O O Hf O O O Hf Hf Hf O Hf O O O Hf Hf O O O O O O O O O O Hf Hf O O O Hf O Ta Ta O Ta O Lu O Ta Ta O O O O O Ta O O O O O O O O O Lu O", "tags": "11011101000011110100001111110101011001101010001011111001111110011000000121112121222212212121211121221121211211122111211112222122112212222121112211111111111111111111111111", "positions_angstrom": [[9.009, 3.119, 11.602], [0.451, 9.692, 13.856], [5.738, 10.232, 6.484], [1.767, 6.572, 12.341], [2.26, 4.6, 14.668], [3.611, 10.457, 10.747], [6.43, 6.566, 7.712], [0.898, 3.247, 12.858], [1.25, 0.537, 7.597], [0.655, 1.933, 5.476], [3.642, 8.702, 6.922], [6.142, 5.999, 9.234], [4.732, 3.575, 11.132], [4.829, 6.362, 10.137], [10.055, 1.336, 9.271], [3.095, 8.88, 12.748], [0.728, 7.141, 8.113], [2.205, 1.887, 9.663], [9.621, 7.134, 5.566], [8.644, 1.46, 8.451], [10.139, 5.967, 7.87], [3.02, 0.403, 5.804], [10.417, 3.098, 17.732], [7.949, 0.656, 13.19], [4.294, 2.859, 14.982], [7.143, 1.472, 12.07], [10.21, 5.31, 11.546], [9.996, 4.011, 12.515], [0.461, 9.756, 5.371], [4.455, 7.873, 12.837], [0.999, 1.764, 8.634], [4.146, 4.935, 10.46], [2.16, 6.698, 7.461], [0.88, 7.105, 9.769], [6.349, 3.772, 11.328], [4.944, 6.432, 6.998], [1.363, 0.512, 5.98], [7.7, 2.33, 9.486], [5.645, 8.851, 13.297], [7.773, 0.113, 8.225], [3.668, 1.167, 9.684], [8.379, 9.39, 6.054], [7.214, 4.628, 19.044], [7.14, 9.61, 7.112], [4.124, 10.233, 6.861], [3.674, 7.267, 7.633], [4.692, 2.324, 10.081], [10.28, 2.947, 6.461], [0.507, 6.703, 11.323], [5.72, 9.647, 14.695], [10.304, 9.414, 12.367], [7.554, 2.699, 11.065], [9.208, 4.343, 13.91], [0.056, 8.493, 7.518], [9.87, 8.713, 6.065], [2.549, 10.186, 11.896], [8.817, 10.059, 12.342], [6.041, 8.613, 15.935], [3.801, 3.259, 12.409], [6.848, 0.245, 14.352], [4.069, 6.848, 13.999], [9.252, 5.818, 6.514], [8.962, 2.128, 6.999], [5.013, 7.19, 11.501], [8.631, 4.127, 15.415], [9.746, 4.379, 5.87], [3.961, 7.389, 9.228], [6.796, 8.162, 7.775], [7.65, 5.815, 6.92], [4.055, 0.388, 8.355], [0.745, 3.134, 7.777], [1.018, 9.977, 11.392], [5.268, 6.692, 23.099], [8.968, 4.318, 20.799], [2.229, 10.274, 14.806], [8.784, 5.904, 19.323], [5.267, 2.808, 24.572], [6.93, 8.349, 20.42], [3.517, 4.104, 24.202], [1.96, 0.533, 19.13], [1.768, 2.808, 24.574], [7.019, 9.355, 24.2], [0.018, 0.325, 22.814], [7.017, 2.854, 22.618], [8.764, 0.448, 17.134], [5.27, 8.06, 24.57], [5.267, 10.5, 24.624], [1.882, 1.677, 15.206], [3.516, 2.853, 22.617], [2.106, 6.501, 14.279], [3.518, 9.354, 24.2], [5.378, 1.4, 17.308], [7.015, 4.104, 24.202], [10.422, 2.937, 20.53], [5.237, 9.634, 20.711], [1.737, 1.745, 20.879], [3.518, 0.326, 22.81], [9.861, 3.395, 16.264], [8.766, 6.69, 23.1], [0.021, 8.104, 22.613], [1.706, 6.324, 17.616], [8.753, 1.686, 21.022], [0.018, 9.352, 24.201], [1.21, 2.188, 18.028], [3.519, 5.576, 22.813], [0.074, 4.515, 18.651], [6.899, 1.838, 19.212], [1.767, 6.69, 23.098], [7.29, 3.161, 15.513], [5.317, 4.218, 20.645], [3.627, 1.851, 19.122], [8.768, 8.059, 24.571], [8.767, 0.001, 24.629], [7.171, 3.278, 20.576], [1.567, 4.226, 20.745], [6.767, 9.871, 18.855], [0.018, 2.852, 22.62], [8.523, 0.519, 19.153], [0.254, 8.777, 20.437], [3.488, 3.214, 20.568], [8.301, 6.847, 20.959], [5.269, 1.441, 23.099], [3.519, 8.103, 22.615], [1.767, 5.25, 24.625], [5.267, 5.25, 24.626], [5.368, 5.599, 19.084], [1.767, 1.44, 23.101], [8.769, 2.809, 24.574], [7.034, 7.092, 18.685], [5.199, 1.71, 20.997], [8.764, 5.25, 24.628], [7.016, 5.576, 22.812], [0.018, 0.155, 19.475], [7.021, 8.105, 22.614], [1.767, 8.058, 24.569], [7.02, 0.328, 22.812], [1.768, 10.499, 24.627], [3.666, 8.375, 20.382], [0.016, 4.104, 24.204], [3.398, 4.816, 19.195], [5.307, 6.974, 20.897], [2.284, 6.872, 20.83], [8.77, 1.441, 23.103], [0.015, 5.576, 22.814], [5.555, 2.961, 16.306], [0.749, 7.821, 16.945], [1.451, 8.776, 18.586], [9.554, 10.451, 15.56], [9.323, 2.466, 18.76], [7.77, 7.444, 16.536], [4.256, 10.191, 15.2], [1.678, 5.677, 19.438], [2.544, 2.919, 13.872], [2.058, 9.641, 20.819], [3.781, 9.954, 18.641], [9.54, 7.467, 17.745], [8.738, 9.344, 20.444], [2.516, 8.261, 15.769], [5.301, 0.699, 19.317], [5.24, 4.511, 17.278], [0.089, 6.776, 19.921], [0.74, 9.935, 16.364], [8.188, 5.508, 16.084], [4.23, 7.316, 18.636], [10.064, 7.889, 11.926], [2.607, 0.837, 13.029], [0.41, 6.981, 15.279], [8.747, 8.87, 15.301], [4.186, 8.624, 17.005], [9.093, 1.257, 14.207]]}, "structure_after_r2SCAN": {"cell_angstrom": [10.5, 10.5, 30.0], "elements": "O O O O O O Si O O O O O Si Si O O Si O O Si O O Si Si O O O Si O Si Si O O O O O Si O O O Si O O Si Si Si O Si Si Si Si Si O O Si Si O O O O O Si O O Si O O O O O O O Hf O Hf Hf O Hf Hf Hf O Hf O O O O O O O Hf Hf O Hf Hf O O O O Hf O O O Hf O O O O Hf O O O O O Hf O O O Hf Hf Hf O Hf O O O Hf Hf O O O O O O O O O O Hf Hf O O O Hf O Ta Ta O Ta O Lu O Ta Ta O O O O O Ta O O O O O O O O O Lu O", "tags": "11011101000011110100001111110101011001101010001011111001111110011000000121112121222212212121211121221121211211122111211112222122112212222121112211111111111111111111111111", "positions_angstrom": [[9.149, 3.235, 11.531], [0.696, 9.809, 13.788], [5.738, 10.232, 6.484], [1.983, 6.696, 12.288], [2.453, 4.701, 14.598], [3.838, 10.598, 10.761], [6.43, 6.566, 7.712], [1.072, 3.279, 12.827], [1.25, 0.537, 7.597], [0.655, 1.933, 5.476], [3.642, 8.702, 6.922], [6.142, 5.999, 9.234], [4.842, 3.632, 11.087], [4.873, 6.426, 10.149], [10.059, 1.32, 9.267], [3.343, 8.995, 12.757], [0.728, 7.141, 8.113], [2.223, 1.877, 9.65], [9.621, 7.134, 5.566], [8.644, 1.46, 8.451], [10.139, 5.967, 7.87], [3.02, 0.403, 5.804], [10.777, 3.344, 17.644], [8.205, 0.76, 13.111], [4.508, 2.994, 14.966], [7.338, 1.538, 12.014], [10.44, 5.36, 11.52], [10.186, 4.061, 12.466], [0.461, 9.756, 5.371], [4.702, 7.979, 12.805], [0.999, 1.764, 8.634], [4.194, 5.029, 10.568], [2.16, 6.698, 7.461], [0.934, 7.16, 9.746], [6.453, 3.82, 11.286], [4.944, 6.432, 6.998], [1.363, 0.512, 5.98], [7.748, 2.396, 9.45], [5.91, 8.94, 13.245], [7.773, 0.113, 8.225], [3.732, 1.255, 9.644], [8.379, 9.39, 6.054], [7.621, 4.846, 18.968], [7.14, 9.61, 7.112], [4.124, 10.233, 6.861], [3.674, 7.267, 7.633], [4.717, 2.478, 9.935], [10.28, 2.947, 6.461], [0.68, 6.773, 11.317], [6.003, 9.764, 14.628], [10.532, 9.482, 12.32], [7.688, 2.786, 11.027], [9.407, 4.456, 13.838], [0.056, 8.493, 7.518], [9.87, 8.713, 6.065], [2.756, 10.264, 11.867], [9.064, 10.162, 12.259], [6.33, 8.742, 15.87], [3.987, 3.238, 12.386], [7.13, 0.355, 14.29], [4.338, 6.907, 13.926], [9.252, 5.818, 6.514], [8.962, 2.128, 6.999], [5.192, 7.337, 11.426], [8.904, 4.256, 15.365], [9.746, 4.379, 5.87], [3.961, 7.389, 9.228], [6.796, 8.162, 7.775], [7.65, 5.815, 6.92], [4.055, 0.388, 8.355], [0.745, 3.134, 7.777], [1.254, 9.981, 11.322], [5.696, 6.936, 23.006], [9.411, 4.525, 20.694], [2.523, 10.346, 14.736], [9.195, 6.109, 19.239], [5.695, 3.052, 24.48], [7.354, 8.566, 20.329], [3.945, 4.348, 24.11], [2.366, 0.777, 19.07], [2.196, 3.053, 24.482], [7.446, 9.599, 24.107], [0.446, 0.57, 22.721], [7.445, 3.099, 22.525], [9.185, 0.656, 17.044], [5.698, 8.304, 24.478], [5.695, 10.745, 24.532], [2.125, 1.744, 15.186], [3.943, 3.098, 22.525], [2.37, 6.602, 14.218], [3.945, 9.599, 24.107], [5.739, 1.509, 17.224], [7.443, 4.348, 24.11], [10.844, 3.117, 20.424], [5.655, 9.856, 20.623], [2.184, 1.983, 20.81], [3.945, 0.571, 22.718], [10.181, 3.562, 16.174], [9.193, 6.935, 23.008], [0.449, 8.349, 22.521], [2.112, 6.533, 17.527], [9.152, 1.91, 20.928], [0.446, 9.596, 24.109], [1.583, 2.469, 18.013], [3.946, 5.821, 22.72], [0.452, 4.772, 18.52], [7.295, 2.051, 19.102], [2.195, 6.935, 23.005], [7.567, 3.293, 15.46], [5.74, 4.426, 20.57], [4.043, 2.088, 19.031], [9.196, 8.304, 24.478], [9.195, 0.245, 24.537], [7.606, 3.486, 20.474], [1.946, 4.448, 20.635], [7.184, 10.076, 18.762], [0.446, 3.096, 22.528], [8.93, 0.742, 19.047], [0.669, 9.01, 20.353], [3.901, 3.446, 20.48], [8.717, 7.068, 20.867], [5.696, 1.685, 23.007], [3.946, 8.348, 22.523], [2.195, 5.494, 24.533], [5.695, 5.495, 24.534], [5.772, 5.797, 19.029], [2.195, 1.685, 23.009], [9.197, 3.054, 24.482], [7.413, 7.302, 18.599], [5.616, 1.927, 20.904], [9.192, 5.494, 24.536], [7.444, 5.821, 22.72], [0.432, 0.451, 19.453], [7.449, 8.349, 22.522], [2.195, 8.303, 24.476], [7.448, 0.573, 22.719], [2.196, 10.744, 24.535], [4.08, 8.599, 20.326], [0.444, 4.349, 24.111], [3.803, 5.061, 19.158], [5.73, 7.196, 20.823], [2.674, 7.116, 20.756], [9.197, 1.686, 23.01], [0.443, 5.821, 22.722], [5.829, 3.088, 16.243], [1.09, 7.992, 16.869], [1.772, 9.006, 18.492], [9.883, 10.618, 15.439], [9.68, 2.711, 18.666], [8.088, 7.592, 16.462], [4.553, 10.34, 15.112], [2.064, 5.907, 19.363], [2.738, 2.995, 13.85], [2.477, 9.879, 20.724], [4.15, 10.156, 18.583], [9.885, 7.615, 17.648], [9.158, 9.555, 20.322], [2.848, 8.382, 15.68], [5.71, 0.9, 19.235], [5.588, 4.604, 17.267], [0.493, 7.008, 19.832], [1.055, 10.035, 16.26], [8.497, 5.645, 16.039], [4.61, 7.52, 18.591], [10.247, 7.946, 11.955], [2.763, 0.931, 12.977], [0.702, 7.144, 15.212], [9.026, 9.058, 15.236], [4.488, 8.803, 16.963], [9.358, 1.406, 14.08]]}, "run_times": ["melt and quench of 2 cells with the learned potential PET-MAD, 64 runs (170 atoms): 3,289 to 6,056 s each on 4 vCPUs (AMD EPYC, Intel Xeon).", "r²SCAN relaxation, 127 runs (170 atoms): 133 to 1,243 s each on 16 vCPUs (AMD EPYC, Intel Xeon).", "HSE06 single point, 4 runs (170 atoms): 658 to 1,104 s each on 16 vCPUs (AMD EPYC, Intel Xeon)."]}